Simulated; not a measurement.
{"formula": "GaAl3N4", "space_group": "Cm", "property": "point defect", "of": {"defect": "O on N's site", "site": ["N", "2a", 0.4357, 0, 0.7633]}, "method": {"name": "HSE06 supercell at one k-point, with the atoms held where r²SCAN left them after a search in PBEsol, and corrected for its size", "program": "VASP 6.6.1, with our DFT code for the band gap and the permittivities, and pydefect 0.10.1 for the correction", "known_error": "Twenty donors' levels were 0.13 eV from measured ones on average, but the eight deeper than 0.1 eV were 0.3 off and the worst 1.2."}, "notes": ["Only the nearest neighbours are listed, so longer bonds may be left out.", "The remaining notes are on the crystal's structure and ground state.", "The gap in r²SCAN is typically 20 to 30% too narrow, by our tests."], "caution": "Some of these results are doubtful; see the notes after them.", "structure": {"cell": {"a": 11.437, "b": 3.125, "c": 5.41, "beta": 118.23}, "sites": [["Ga", "2a", 0, 0, 0], ["Al", "2a", 0.2479, 0, 0.5825], ["Al", "2a", 0.4992, 0, 0.4999], ["Al", "2a", 0.7503, 0, 0.0836], ["N", "2a", 0.1937, 0, 0.1936], ["N", "2a", 0.4357, 0, 0.7633], ["N", "2a", 0.6886, 0, 0.6899], ["N", "2a", 0.9389, 0, 0.2791]], "relaxed_in": "r²SCAN", "starting_structure": "an ordered model of a disordered alloy, made by putting other elements into a structure from the Materials Project or the Crystallography Open Database and relaxing it with the learned potential PET-OMat"}, "values": {"host_band_gap_eV": 4.89, "stable_charges": null, "transition_levels": [{"charges": "+1/-1", "above_valence_band_eV": null, "below_conduction_band_eV": null}]}, "ground_state": {"method": "r²SCAN", "program": "our DFT code", "energy_above_hull_meV_per_atom": 5, "magnetic_order": "none"}, "notes_on_the_results": {"notes": ["Charges from +1 to −1 were calculated, in a supercell of 64 atoms whose images lie 9.7 Å apart. There, at one mean-value k-point, away from Γ, VASP relaxed eleven defect structures with PBEsol, and then, with r²SCAN, the best at each charge that the defect held. A relaxation stops, often at its first step in the second functional, once it is predicted to gain under 4 meV more in the first or 8 meV in the second, and that gain is counted. One that runs out of steps may have up to 50 meV left. The size correction (after Kumagai and Oba) uses a static permittivity of 8.1 to 9.4 by axis. Of three sites it is on the one that is lowest at a charge of +1, by 0.04 and 0.09 eV in PBEsol. Its other charges were started only there, and on another site its levels may differ. Of the four sites that N has, only three were calculated.", "VASP then ran HSE06 on four of the defect's structures and on the perfect cell, with the atoms held. Those are the states that were stable in r²SCAN or might become so, and the hybrid hasn't tested any other charge. The valence-band top is the perfect cell's highest level, moved by r²SCAN's step from its k-point to the true top, and the gap of 4.9 eV is HSE06's by our DFT code.", "As the Fermi level rises through the gap, the defect's charge seems to go from +1 to −1. (+1/−1) isn't settled: at a charge of 0, the study in r²SCAN, with self-interaction taken out, traps its electron, and the hybrid binds it less than that study does, and by under 0.6 eV if at all, on a structure from that study. Whatever that state's energy, the charges +1 and −1 cross 4.38 eV above the valence-band top and 0.51 eV below the conduction-band bottom, so the donor level is at least that deep. The charge of −1 may not be stable at all, since the state at a charge of 0 may lie lower.", "Counting from the valence-band top, the study from r²SCAN's energies, in the same gap, has (+1/0) at 4.19 eV; (0/−1) unsettled at 4.61 eV. That study's energy at a charge of 0 isn't plain r²SCAN's, whose self-interaction tends to spread a carrier. The trapped electron's energy is taken from its orbital, as calculated in the same structure without that carrier. Not all of that study's levels are settled.", "At a charge of +1, it has 2 Al at 1.92 Å and 2 Ga at 2.03 Å, where N had 2 Al at 1.89 Å and 2 Ga at 1.93 Å. At a charge of −1, it has 2 Al at 1.75 to 1.78 Å and 1 Ga at 1.99 Å, where N had 2 Al at 1.89 Å and 2 Ga at 1.93 Å, and lies 0.8 Å off the site.", "With self-interaction taken out, the study in r²SCAN traps an electron 0.70 eV from the conduction-band bottom, at a charge of 0. Methods can differ by half an eV or more on such a carrier, even on one structure.", "These further numbers aren't settled. A state at a charge of 0 isn't counted, since a carrier is bound less than in r²SCAN with its self-interaction taken out. If it is counted, then by HSE06's own states, at +1, 0 and −1, the metastable (+1/0) lies 0.29 eV below the conduction-band bottom.", "HSE06 often makes so wide a gap too narrow, by a few tenths of an eV or, in the widest, by over 2 eV, so levels may lie further from one edge or both than is given, and one just inside the true gap may be missed.", "Another form of this crystal is 3 meV per atom lower, so this one may be unstable to a distortion that this supercell can't hold."]}, "run_times": {"this_property": ["Our DFT code, r²SCAN single point (8 atoms, 120 k-points): 4 s on 4 vCPUs (Intel Xeon 6975P-C).", "Our DFT code, HSE06 single point (8 atoms, 72 k-points): 10 s on 16 vCPUs (AMD EPYC).", "Our DFT code, r²SCAN single point with band energies (8 atoms, 243 k-points, bands at 4 k-points): 7 s on 4 vCPUs (AMD EPYC 9R45).", "Our DFT code, r²SCAN DFPT Γ-point phonons, permittivity and Born charges with their ground state (8 atoms, 120 k-points, further k-points of its own for the field's response): 43 s on 4 vCPUs (Intel Xeon Platinum 8488C).", "pydefect, finite-size charge corrections, 19 runs: 2 to 3 s each on 4 vCPUs, summing to 44 s.", "Its runs, timed or not, include those on the perfect crystal, and the semilocal search for the defect's structures."]}}